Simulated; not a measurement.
{"formula": "BaBr2F8", "space_group": "I-4", "property": "electronic permittivity and Born charges", "method": {"name": "HSE06 perturbation theory, with the ions held, on the structure from r²SCAN", "program": "dft", "known_error": "In our tests of HSE06 on 19 crystals without moments, the electronic permittivity was typically 2% from the measured one, and at worst 35% too low."}, "notes": ["The indices and the reflectance, at normal incidence, hold well below the gap and above the vibrations, and the polarisability is by Clausius and Mossotti's relation. A single permittivity is a mean over directions, and the single index and the reflectance follow from the mean electronic permittivity. The principal indices are listed lowest first, and the birefringence is their spread.", "Tensors have x along a and y in the plane of a and b, and a Born tensor is that of the atom at its site's listed position, with a row for each direction of the field. An element's sites are numbered in the structure's order.", "The structure's stability wasn't tested in HSE06.", "The remaining notes are on the crystal's structure and ground state.", "The gap of a halide in r²SCAN is typically 25 to 35% too narrow, by our tests."], "structure": {"cell": {"a": 9.672, "c": 8.022}, "sites": [["Ba", "2a", 0, 0, 0], ["Ba", "2c", 0, 0.5, 0.25], ["Br", "8g", 0.1576, 0.2233, 0.6348], ["F", "8g", 0.0161, 0.8207, 0.7309], ["F", "8g", 0.0592, 0.775, 0.2519], ["F", "8g", 0.0848, 0.382, 0.5318], ["F", "8g", 0.1601, 0.2456, 0.0435]], "relaxed_in": "r²SCAN", "starting_structure": "a calculated one from the Materials Project"}, "values": {"electronic_permittivity": 2.47, "refractive_index": 1.57, "principal_refractive_indices": [1.5, 1.606, 1.606], "birefringence": 0.106, "reflectance_below_the_gap": 0.049, "electronic_polarisability_Å3_per_formula_unit": 14.7, "electronic_permittivity_tensor": [[2.58, 0, 0], [0, 2.58, 0], [0, 0, 2.25]], "born_charges_e": [{"site": "Ba1", "mean": 2.86, "tensor": [[2.74, 0.33, 0], [-0.33, 2.74, 0], [0, 0, 3.11]]}, {"site": "Ba2", "mean": 3.01, "tensor": [[3.06, 0.25, 0], [-0.25, 3.06, 0], [0, 0, 2.91]]}, {"site": "Br", "mean": 3.21, "tensor": [[3.97, -0.38, -0.52], [-0.14, 3.4, -1.44], [-0.53, -1.49, 2.27]]}, {"site": "F1", "mean": -1.1, "tensor": [[-1.76, -0.44, -0.71], [-0.4, -0.61, -0.3], [-0.59, -0.3, -0.94]]}, {"site": "F2", "mean": -1.21, "tensor": [[-1.69, -0.6, -0.67], [-0.51, -1.0, -0.27], [-0.62, -0.26, -0.94]]}, {"site": "F3", "mean": -1.18, "tensor": [[-0.7, 0.64, -0.51], [0.62, -1.74, 0.88], [-0.46, 0.87, -1.1]]}, {"site": "F4", "mean": -1.19, "tensor": [[-2.06, -0.45, -0.56], [-0.51, -0.72, -0.13], [-0.59, -0.16, -0.8]]}]}, "ground_state": {"method": "r²SCAN", "program": "dft", "energy_above_hull_meV_per_atom": 0, "magnetic_order": "none"}, "run_times": {"this_property": ["HSE06 single point (22 atoms, 2×2×2 k-mesh): 10 s on 16 vCPUs (AMD EPYC).", "HSE06 DFPT permittivity and Born charges with their ground state (22 atoms, 2×2×2 k-mesh, further k-points of its own for the field's response): 40 s on 16 vCPUs (AMD EPYC).", "Together these used 13 vCPU-minutes."]}}